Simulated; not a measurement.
{"material": "amorphous Y₀.₆Ti₀.₄O₁.₇ on SiGe", "family": "amorphous insulators on silicon, germanium and other cubic channels", "design": {"channel": "SiGe", "host": "Y", "guest": "Ti", "share": 0.4, "nitrogen": 0}, "what": "one cell of amorphous Y₀.₆Ti₀.₄O₁.₇", "formula": "Ti15Y22O63", "method": "Quenched from the melt with the learned potential PET-MAD, which also gave the vibrations, and relaxed with its cell in r²SCAN (our DFT code). The gap with vibrations is from one snapshot, so its difference from the gap at rest is noisy. A gap is at Γ. It passes over one filled level for every 20 anions, and up to as many empty ones that are spread over fewer than ten atoms. The optical permittivity is from r²SCAN in VASP.", "check_against_measurements": {"summary": "This method failed its check, against internal photoemission from one group on 12 channels and photoemission from seven groups on silicon. Between channels, a change in the insulator's conduction edge over the channel's valence edge was 0.68 eV off (root mean square), where 0.5 was allowed and predicting no change gives 0.70. A change of insulator was 0.69 eV off for electrons, against 0.64, and 0.87 for holes, against 0.92. Without silica, both were about twice as far off as predicting no change. Against internal photoemission, the conduction edges of insulators other than silica lay 0.5 eV too low on silicon, on average, and 0.5 eV too high on germanium. Barriers for holes were 0.7 eV too high on average, and Al₂O₃'s and HfO₂'s on silicon 0.9 to 2.3 eV too high. Nine of the alloy channels weren't compared, SiGe among them. The channel's gap, which the barrier for electrons subtracts, is unchecked, as are the density, the permittivity and the bonds.", "properties": {}}, "caveats": ["By our own rule, a cell is partly crystallised if its cations' strongest Bragg peak is over half a perfect crystal's. Glassy ones have 0.15 to 0.4 of it, and some lie between.", "The hybrid's gaps of these glasses can miss those of real films by about 2 eV either way. Silica's is 9.9 eV against a measured 8.9 (Afanas'ev and Stesmans, 2000)."], "quench_ps": 14.1, "partly_crystallised": false, "density_g_cm3": 4.439, "optical_permittivity_zz": 4.119, "gap_ev": {"r2scan": 3.577, "hse06": 4.79, "dielectric_dependent_pbe0": 5.487, "dielectric_dependent_pbe0_with_vibrations": 5.309}, "cations": {"Ti": {"anions_around": 5.333, "median_bond_angstrom": 1.907}, "Y": {"anions_around": 6.682, "median_bond_angstrom": 2.321}}, "largest_force_left_ev_angstrom": 0.059, "structure_from_learned_potential": {"lattice_angstrom": [[11.146, 0.0, 0.0], [0.0, 11.146, 0.0], [0.0, 0.0, 11.146]], "sites_fractional": [["Ti", 0.1459, 0.4132, 0.4119], ["O", 0.1059, 0.7771, 0.6272], ["O", 0.9485, 0.5507, 0.0607], ["Y", 0.1951, 0.6082, 0.657], ["Ti", 0.6861, 0.2919, 0.2796], ["Y", 0.3492, 0.152, 0.3476], ["Y", 0.7742, 0.2885, 0.788], ["Y", 0.2207, 0.4004, 0.9177], ["O", 0.5401, 0.8395, 0.0517], ["O", 0.8997, 0.4318, 0.5141], ["O", 0.7936, 0.947, 0.0587], ["Y", 0.898, 0.8357, 0.2283], ["O", 0.3442, 0.424, 0.7514], ["O", 0.0424, 0.2791, 0.4045], ["O", 0.7906, 0.4758, 0.8932], ["Y", 0.426, 0.6674, 0.0849], ["Y", 0.395, 0.3794, 0.1764], ["O", 0.8251, 0.6376, 0.4226], ["Ti", 0.6839, 0.7287, 0.3598], ["Y", 0.1678, 0.7598, 0.9536], ["O", 0.0488, 0.814, 0.3427], ["O", 0.9801, 0.0597, 0.467], ["O", 0.3816, 0.5569, 0.2494], ["O", 0.2139, 0.5655, 0.46], ["Y", 0.7664, 0.5669, 0.6135], ["Ti", 0.015, 0.4107, 0.1245], ["O", 0.8653, 0.8636, 0.601], ["O", 0.3832, 0.6792, 0.6312], ["Y", 0.0088, 0.244, 0.6025], ["Ti", 0.9263, 0.912, 0.9535], ["Ti", 0.5266, 0.7489, 0.6487], ["O", 0.6102, 0.6655, 0.514], ["Y", 0.422, 0.6045, 0.4286], ["O", 0.5247, 0.269, 0.3264], ["Ti", 0.9528, 0.7968, 0.7112], ["Ti", 0.8713, 0.1247, 0.0934], ["O", 0.9201, 0.6331, 0.7291], ["Ti", 0.9531, 0.4955, 0.8638], ["O", 0.6057, 0.3606, 0.1194], ["O", 0.1956, 0.1973, 0.8917], ["Ti", 0.0131, 0.1343, 0.3245], ["O", 0.9953, 0.811, 0.0562], ["O", 0.7454, 0.6866, 0.2092], ["O", 0.2796, 0.3434, 0.366], ["O", 0.32, 0.0118, 0.7731], ["Y", 0.41, 0.939, 0.9335], ["Y", 0.5297, 0.4806, 0.8417], ["O", 0.1265, 0.5719, 0.8481], ["O", 0.3352, 0.1953, 0.156], ["O", 0.621, 0.6501, 0.7467], ["O", 0.1593, 0.0764, 0.2935], ["O", 0.7099, 0.1551, 0.1699], ["Y", 0.7485, 0.5215, 0.0863], ["O", 0.5224, 0.7539, 0.3117], ["O", 0.3558, 0.7495, 0.913], ["Y", 0.1711, 0.1326, 0.0831], ["Ti", 0.6217, 0.221, 0.0181], ["O", 0.3972, 0.2142, 0.5664], ["O", 0.9505, 0.3832, 0.7468], ["O", 0.7331, 0.8838, 0.35], ["O", 0.9089, 0.0337, 0.2357], ["O", 0.1657, 0.384, 0.586], ["O", 0.3215, 0.9961, 0.4797], ["O", 0.9849, 0.0687, 0.9829], ["O", 0.5381, 0.0819, 0.0175], ["O", 0.8402, 0.3934, 0.2146], ["Y", 0.1645, 0.6686, 0.2882], ["O", 0.7819, 0.2009, 0.9669], ["Ti", 0.4223, 0.8806, 0.3936], ["Ti", 0.1686, 0.0513, 0.8159], ["O", 0.6665, 0.408, 0.6711], ["Ti", 0.3339, 0.358, 0.6007], ["O", 0.3901, 0.4712, 0.9953], ["Y", 0.7824, 0.0372, 0.5281], ["O", 0.8332, 0.8282, 0.8443], ["O", 0.1794, 0.3986, 0.122], ["O", 0.5847, 0.2952, 0.877], ["Y", 0.6187, 0.9706, 0.1717], ["O", 0.0519, 0.8952, 0.828], ["O", 0.5205, 0.8773, 0.5292], ["Y", 0.5982, 0.2964, 0.5229], ["O", 0.2359, 0.7119, 0.1212], ["O", 0.4505, 0.4416, 0.5318], ["O", 0.5982, 0.606, 0.9873], ["O", 0.6935, 0.4356, 0.3817], ["O", 0.2959, 0.7786, 0.3949], ["O", 0.0218, 0.3695, 0.9608], ["O", 0.7478, 0.2019, 0.4017], ["Ti", 0.8626, 0.4833, 0.3712], ["O", 0.0378, 0.5002, 0.3016], ["O", 0.8488, 0.163, 0.6623], ["Y", 0.1311, 0.9197, 0.4889], ["O", 0.9943, 0.2261, 0.1607], ["O", 0.6195, 0.1182, 0.6032], ["O", 0.1164, 0.087, 0.6684], ["Y", 0.4532, 0.0322, 0.6348], ["O", 0.4587, 0.9957, 0.284], ["O", 0.2219, 0.9676, 0.9845], ["Y", 0.6539, 0.775, 0.9009], ["O", 0.5367, 0.8756, 0.7681]]}, "structure_after_r2scan": {"lattice_angstrom": [[11.076, -0.264, 0.028], [-0.264, 11.028, -0.242], [0.028, -0.242, 11.287]], "sites_fractional": [["Ti", 0.1377, 0.4091, 0.4172], ["O", 0.0762, 0.7785, 0.6074], ["O", 0.9504, 0.5346, 0.0634], ["Y", 0.0864, 0.5787, 0.6377], ["Ti", 0.6918, 0.2898, 0.2873], ["Y", 0.3514, 0.1563, 0.3518], ["Y", 0.7585, 0.2639, 0.7748], ["Y", 0.2258, 0.3994, 0.9124], ["O", 0.5351, 0.8407, 0.056], ["O", 0.9593, 0.4887, 0.5115], ["O", 0.7909, 0.9498, 0.0502], ["Y", 0.9054, 0.8284, 0.2245], ["O", 0.3618, 0.4032, 0.7617], ["O", 0.0214, 0.2741, 0.4196], ["O", 0.7848, 0.4565, 0.8991], ["Y", 0.4219, 0.6646, 0.0778], ["Y", 0.3963, 0.381, 0.1765], ["O", 0.8326, 0.6477, 0.3945], ["Ti", 0.6841, 0.7379, 0.3523], ["Y", 0.1641, 0.7498, 0.9442], ["O", 0.058, 0.8046, 0.3289], ["O", 0.9749, 0.0415, 0.4652], ["O", 0.3747, 0.5644, 0.2512], ["O", 0.2054, 0.5656, 0.4643], ["Y", 0.7527, 0.574, 0.602], ["Ti", 0.0197, 0.399, 0.1266], ["O", 0.8197, 0.8483, 0.6018], ["O", 0.4023, 0.7335, 0.6067], ["Y", 0.0189, 0.2183, 0.6132], ["Ti", 0.9304, 0.909, 0.9488], ["Ti", 0.5492, 0.7758, 0.6418], ["O", 0.6169, 0.6745, 0.5018], ["Y", 0.4128, 0.615, 0.4371], ["O", 0.5276, 0.2909, 0.3302], ["Ti", 0.9341, 0.8065, 0.6987], ["Ti", 0.8678, 0.1198, 0.0861], ["O", 0.9102, 0.6409, 0.7135], ["Ti", 0.951, 0.4676, 0.8783], ["O", 0.6066, 0.3628, 0.1225], ["O", 0.2003, 0.1956, 0.8963], ["Ti", 0.0084, 0.1246, 0.3326], ["O", 0.9899, 0.8046, 0.0466], ["O", 0.7357, 0.6951, 0.1983], ["O", 0.2691, 0.3427, 0.3627], ["O", 0.3262, 0.0114, 0.7806], ["Y", 0.4099, 0.9418, 0.9387], ["Y", 0.546, 0.4749, 0.8407], ["O", 0.1103, 0.5585, 0.8432], ["O", 0.3409, 0.1901, 0.1629], ["O", 0.6183, 0.659, 0.7387], ["O", 0.1596, 0.0806, 0.3032], ["O", 0.7162, 0.1613, 0.1729], ["Y", 0.7459, 0.521, 0.0853], ["O", 0.5234, 0.7642, 0.3174], ["O", 0.3553, 0.7493, 0.9139], ["Y", 0.1706, 0.1405, 0.0875], ["Ti", 0.6239, 0.2219, 0.0196], ["O", 0.3995, 0.2227, 0.5617], ["O", 0.9463, 0.3729, 0.7391], ["O", 0.7427, 0.8928, 0.3435], ["O", 0.9157, 0.0282, 0.2248], ["O", 0.1672, 0.3782, 0.5926], ["O", 0.3325, 0.0008, 0.4889], ["O", 0.9884, 0.0702, 0.9814], ["O", 0.5401, 0.0798, 0.0297], ["O", 0.8275, 0.4009, 0.2265], ["Y", 0.1765, 0.6597, 0.2807], ["O", 0.7815, 0.195, 0.9632], ["Ti", 0.4347, 0.8921, 0.4049], ["Ti", 0.1734, 0.0447, 0.8205], ["O", 0.6687, 0.4125, 0.6789], ["Ti", 0.3354, 0.3663, 0.6082], ["O", 0.3942, 0.4692, 0.9986], ["Y", 0.7616, 0.027, 0.5301], ["O", 0.8287, 0.8316, 0.8402], ["O", 0.1836, 0.3776, 0.1106], ["O", 0.5795, 0.2828, 0.8806], ["Y", 0.6231, 0.9696, 0.177], ["O", 0.0514, 0.891, 0.823], ["O", 0.5571, 0.9163, 0.5288], ["Y", 0.5937, 0.3056, 0.5263], ["O", 0.2246, 0.6871, 0.1046], ["O", 0.4504, 0.4581, 0.5404], ["O", 0.6041, 0.6093, 0.9832], ["O", 0.7273, 0.4298, 0.4282], ["O", 0.2984, 0.7878, 0.3885], ["O", 0.0187, 0.3491, 0.9584], ["O", 0.728, 0.1892, 0.4051], ["Ti", 0.8769, 0.4939, 0.3729], ["O", 0.0489, 0.4846, 0.2892], ["O", 0.8581, 0.1327, 0.6697], ["Y", 0.1407, 0.9111, 0.4784], ["O", 0.989, 0.2291, 0.1663], ["O", 0.6275, 0.1511, 0.6356], ["O", 0.128, 0.074, 0.6695], ["Y", 0.4573, 0.0493, 0.6469], ["O", 0.4696, 0.004, 0.2968], ["O", 0.2185, 0.9683, 0.9842], ["Y", 0.6495, 0.7834, 0.9022], ["O", 0.5464, 0.8939, 0.7731]]}, "run_times": ["r²SCAN and HSE06 on the channel's crystal in our DFT code (8 atoms): 40 s on 16 vCPUs (AMD EPYC).", "melt, quench and vibrations of the glass with PET-MAD, 6 runs (100 atoms): 2,021 to 2,573 s each on 4 vCPUs (AMD EPYC).", "r²SCAN relaxation of the glass in our DFT code, 6 runs (100 atoms): 117 to 569 s each on 16 vCPUs (AMD EPYC, Intel Xeon).", "levels of the glass in our DFT code, once with HSE06 and twice with dielectric-dependent PBE0, 6 runs (100 atoms): 233 to 410 s each on 16 vCPUs (AMD EPYC, Intel Xeon).", "melt and quench of the insulator on the channel with PET-MAD, 10 runs (220 atoms): 956 to 1,367 s each on 16 vCPUs (AMD EPYC).", "r²SCAN relaxation of the stack in our DFT code, 10 runs (220 atoms): 163 to 294 s each on 16 vCPUs (AMD EPYC, Intel Xeon)."]}